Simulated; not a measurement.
{"formula": "Al2SbAs", "space_group": "P-4m2", "property": "a dopant's or impurity's charge states, levels and formation energy", "of": {"defect": "I on Sb's site"}, "series": ["Guests on Sb's site in Al2SbAs (P-4m2)", "I on Sb's site in different crystals"], "results": {"r²SCAN+rVV10": {"method": {"name": "r²SCAN+rVV10 supercell at one k-point, searched from several starting structures in PBEsol, corrected for its size, and set against HSE06's band edges, with the energies of the states that are stable or nearly so from a larger supercell of 96 atoms at four k-points", "program": "VASP 6.6.1 for the supercells and the alignment of the band edges, and our DFT code for the host's permittivities, gap in HSE06 and competing phases, with our own scripts for the search, the relaxations and the size correction", "known_error": "As it's run here, against 16 measured levels of s and p elements on a site (12 in Si or Ge), this method was 0.09 eV off on average, or 7% of the gap (34% at worst), where guessing mid-gap is 31% off. That passed our mark. It gave no value for 2 more. The tests of the method as it's run here weren't blind: the calculation, and our rules for which values count, were refined after results on those cases had been seen, though nothing was fitted to them. Formation energies were checked only for 8 interstitial 3d metals in Si, and were 0.43 eV (16%) from measured ones on average, and mostly too low.", "formation_energies": "They are VASP's, all lowered by 0.03 eV, which is our DFT code's difference from it on single points at a charge of +2, each with its own elements. That is because VASP's PAW files here are lighter."}, "values": {"host_band_gap_in_HSE06_eV": 1.33, "stable_charges": [2, 1, 0], "further_charges_may_be_stable": true, "transition_levels": [{"charges": "+2/+1", "below_conduction_band_eV": 0.21}, {"charges": "+1/0", "above_valence_band_eV": 1.2, "below_conduction_band_eV": 0.14}], "formation_energy_with_fermi_level_at_valence_band_top_eV": {"+2": 0.29, "+1": 1.41, "0": 2.61}, "formation_energy_with_fermi_level_in_mid_gap_eV": 1.62, "growth_for_these_energies": {"favours_the_defect": "most", "chemical_potentials_from_elements_at_0_K_eV": {"I": -1.06, "Sb": -0.48}, "in_equilibrium_with": ["the phases into which the crystal would decompose, in its place", "elemental Al", "I₂ gas at 1000 K and 1 bar", "solid AlSb from the Materials Project"]}, "unpaired_electrons": {"+2": 0, "+1": 1, "0": 0}}, "bader_charges": {"method": "Bader's partition of r²SCAN+rVV10's density in our DFT code, on VASP's structures and spins, in units of e. They are usually much smaller than formal charges.", "by_the_cell's_charge": {"+2": {"guest": -0.83, "atom_that_it_replaces": -1.91, "nearest_neighbours": [{"element": "Al", "count": 4, "mean_charge": 1.97, "in_the_perfect_crystal": 1.99}]}, "+1": {"guest": -0.82, "atom_that_it_replaces": -1.91, "nearest_neighbours": [{"element": "Al", "count": 3, "mean_charge": 1.99, "in_the_perfect_crystal": 1.98}]}, "0": {"guest": -0.87, "atom_that_it_replaces": -1.91, "nearest_neighbours": [{"element": "Al", "count": 4, "mean_charge": 1.69, "in_the_perfect_crystal": 1.99}]}}}, "second_code": {"method": "Our DFT code repeated the stable states in r²SCAN+rVV10 as single points on VASP's structures and spins, with its own PAW files and its own energies of the elements. It then searched each for a lower electronic state, with the spin free and the atoms held. The structures, the band edges, any change in a larger supercell and any hydrogen-like estimate are taken from the first calculation, so those aren't checked.", "levels_above_valence_band": {"(+2/+1)": {"dft_eV": 1.14, "difference_as_percent_of_the_gap": 1.4}, "(+1/0)": {"VASP_eV": 1.2, "dft_eV": 1.24, "difference_as_percent_of_the_gap": 3.1}}, "formation_energy_from_the_elements_in_mid_gap": {"VASP_eV": 1.07, "dft_eV": 1.04, "difference_as_percent": -2.8}, "search_by_charge": {"+2": "It found no state more than 0.05 eV lower.", "+1": "It found no state more than 0.05 eV lower.", "0": "It found no state more than 0.05 eV lower."}}}, "HSE06": {"method": {"name": "HSE06 supercell at one k-point, with the atoms relaxed from where r²SCAN+rVV10 left them after a search in PBEsol, and corrected for its size, with r²SCAN+rVV10's changes of energy in a larger supercell of 96 atoms at four k-points", "program": "Our DFT code, after the semilocal runs in VASP 6.6.1, with our own scripts for the search, the relaxations and the size correction", "known_error": "As it's run here, against 18 measured levels of s and p elements on a site (13 in Si or Ge), this method was 0.08 eV off on average, or 9% of the gap (36% at worst), and mostly too high, where guessing mid-gap is 32% off. That passed our mark. The tests of the method as it's run here weren't blind: the calculation, and our rules for which values count, were refined after results on those cases had been seen, though nothing was fitted to them."}, "values": {"host_band_gap_eV": 1.34, "stable_charges": [2, 0], "further_charges_may_be_stable": true, "transition_levels": [{"charges": "+2/0", "above_valence_band_eV": 1.14, "below_conduction_band_eV": 0.2}]}}, "DD-RSH-CAM": {"method": {"name": "DD-RSH-CAM supercell at one k-point, with the atoms relaxed from where r²SCAN+rVV10 left them after a search in PBEsol, and corrected for its size, with r²SCAN+rVV10's changes of energy in a larger supercell of 96 atoms at four k-points", "program": "Our DFT code, after the semilocal runs in VASP 6.6.1, with our own scripts for the search, the relaxations and the size correction", "known_error": "As it's run here, against 16 measured levels of s and p elements on a site (13 in Si or Ge), this method was 0.10 eV off on average, or 10% of the gap (42% at worst), and mostly too high, where guessing mid-gap is 31% off. That passed our mark. It gave no value for 2 more. The tests of the method as it's run here weren't blind: the calculation, and our rules for which values count, were refined after results on those cases had been seen, though nothing was fitted to them."}, "values": {"host_band_gap_eV": 1.42, "stable_charges": [2, 0], "further_charges_may_be_stable": true, "transition_levels": [{"charges": "+2/0", "below_conduction_band_eV": 0.26}]}}}, "formation_energy_from_the_elements_in_mid_gap": {"about": "The guest comes from its element at 0 K, and any atom that it replaces returns to its own, so no compound limits their chemical potentials. The Fermi level is in the middle of HSE06's gap, and each method has its own lowest charge there. The elements have r²SCAN's structures and magnetic orders in each method, but for weak moments and moves worth under 0.05 eV, and any change that r²SCAN found in a larger supercell is added in each. Unless it's noted otherwise, the r²SCAN and rev-vdW-DF2 values are VASP's, shifted by our DFT code's difference from it on single points in r²SCAN. The HSE06 value comes from the same code and supercells as its levels, with no dispersion forces. The rev-vdW-DF2 value comes from single points in VASP on r²SCAN's structures and spins, at each charge within 0.5 eV of the lowest in r²SCAN. HSE06's and rev-vdW-DF2's formation energies haven't been checked against measurements.", "r²SCAN+rVV10": {"program": "VASP, shifted towards our DFT code", "charge": 2, "energy_eV": 1.04}, "HSE06": {"program": "our DFT code", "charge": 2, "energy_eV": 1.15, "by_charge_with_fermi_level_at_valence_band_top_eV": {"+2": -0.19, "0": 2.09}}, "rev-vdW-DF2": {"program": "VASP, shifted towards our DFT code", "charge": 2, "energy_eV": 0.93}, "agreement": {"on_the_sign": "they agree", "spread_eV": 0.22, "spread_as_percent_of_the_mean_size": 21}}, "explaining_quantities": {"about": "These are for the first supercell, and the charges that came out stable, except those whose energy is only an estimate. Each functional relaxes from the last one's structure, and stops once it's predicted to gain under 8 meV more (16 in r²SCAN, after its first step), so distances may be a few hundredths of an Å off its own minimum, or still the last one's. One k-point can split bonds that should be equal, by as much as 6% for a soft centre in a narrow gap, and so a splitting of that size doesn't show a real distortion. A guest's move off its site may be false too. Orbitals are Kohn–Sham ones at the supercell's one k-point, which misses the band edges, and count from that functional's own valence-band top with no correction for the cell's charge, so they aren't transition levels. The nearest atoms needn't all be bonded.", "host_band_edges_on_r²SCAN+rVV10's_structure_with_the_mean_potentials_aligned": {"r²SCAN+rVV10": {"valence_band_top_eV": 0.0, "conduction_band_bottom_eV": 1.02}, "HSE06": {"valence_band_top_eV": -0.25, "conduction_band_bottom_eV": 1.08}}, "host_static_permittivity_in_r²SCAN_principal_values": [11.1, 11.1, 11.2], "r²SCAN+rVV10": {"moments_and_shares": "within VASP's atomic spheres", "nearest_atoms_of_the_replaced_atom_Å": {"Al": [2.63, 2.63, 2.63, 2.63]}, "by_charge": {"+2": {"no_atom_moved_in_this_functional": true, "nearest_atoms_Å": {"Al": [2.87, 2.87, 2.88, 2.89]}, "guest_off_its_site_Å": 0.01, "largest_move_of_a_host_atom_Å": 0.26, "the_cell's_moment_μB": 0, "highest_filled_orbital": {"eV": -0.41, "percent_on_the_guest": 0}, "lowest_empty_orbital": {"eV": 1.33, "percent_on_the_guest": 2}}, "+1": {"nearest_atoms_Å": {"Al": [2.8, 2.81, 2.84, 3.5]}, "guest_off_its_site_Å": 0.05, "largest_move_of_a_host_atom_Å": 0.89, "the_cell's_moment_μB": 1, "moment_on_the_guest_μB": 0.0, "highest_filled_orbital": {"eV": 0.78, "percent_on_the_guest": 2}, "lowest_empty_orbital": {"eV": 1.33, "percent_on_the_guest": 2}}, "0": {"nearest_atoms_Å": {"Al": [2.63, 2.63, 3.1, 3.17]}, "guest_off_its_site_Å": 0.84, "largest_move_of_a_host_atom_Å": 0.8, "the_cell's_moment_μB": 0, "highest_filled_orbital": {"eV": -0.03, "percent_on_the_guest": 15}, "lowest_empty_orbital": {"eV": 1.42, "percent_on_the_guest": 5}}}}, "HSE06": {"moments_and_shares": "Hirshfeld's and Voronoi's, in our DFT code", "nearest_atoms_of_the_replaced_atom_Å": {"Al": [2.62, 2.62, 2.63, 2.63]}, "by_charge": {"+2": {"nearest_atoms_Å": {"Al": [2.87, 2.88, 2.89, 2.89]}, "guest_off_its_site_Å": 0.01, "largest_move_of_a_host_atom_Å": 0.27, "the_cell's_moment_μB": 0, "highest_filled_orbital": {"eV": -0.46, "percent_on_the_guest": 0}, "lowest_empty_orbital": {"eV": 1.67, "percent_on_the_guest": 2}}, "0": {"nearest_atoms_Å": {"Al": [2.63, 2.64, 3.12, 3.18]}, "guest_off_its_site_Å": 0.85, "largest_move_of_a_host_atom_Å": 0.81, "the_cell's_moment_μB": 0, "highest_filled_orbital": {"eV": -0.07, "percent_on_the_guest": 9}, "lowest_empty_orbital": {"eV": 1.75, "percent_on_the_guest": 2}}}}, "DD-RSH-CAM": {"moments_and_shares": "Hirshfeld's and Voronoi's, in our DFT code", "nearest_atoms_of_the_replaced_atom_Å": {"Al": [2.62, 2.62, 2.63, 2.63]}, "by_charge": {"+2": {"no_atom_moved_in_this_functional": true, "nearest_atoms_Å": {"Al": [2.86, 2.87, 2.88, 2.88]}, "guest_off_its_site_Å": 0.01, "largest_move_of_a_host_atom_Å": 0.26, "the_cell's_moment_μB": 0, "highest_filled_orbital": {"eV": -0.46, "percent_on_the_guest": 0}, "lowest_empty_orbital": {"eV": 1.75, "percent_on_the_guest": 2}}, "0": {"nearest_atoms_Å": {"Al": [2.63, 2.63, 3.11, 3.18]}, "guest_off_its_site_Å": 0.84, "largest_move_of_a_host_atom_Å": 0.81, "the_cell's_moment_μB": 0, "highest_filled_orbital": {"eV": -0.07, "percent_on_the_guest": 9}, "lowest_empty_orbital": {"eV": 1.82, "percent_on_the_guest": 2}}}}}, "structure": {"host": {"relaxed_in": "r²SCAN+rVV10", "relaxed_by": "our DFT code", "cell": {"a": 4.179, "c": 5.918}, "sites": [["Al", "2g", 0, 0.5, 0.2691], ["Sb", "1a", 0, 0, 0], ["As", "1c", 0.5, 0.5, 0.5]], "starting_structure": "an ordered model of a disordered alloy, made by putting other elements into a structure from the Materials Project or the Crystallography Open Database and relaxing it with the learned potential PET-OMat"}, "defect_in_r²SCAN+rVV10": {"supercell_vectors_Å": [[-4.179, -8.358, -5.918], [4.179, -8.358, 5.918], [-8.358, 4.179, 5.918]], "the_16_nearest_atoms_from_the_guest_by_charge_Å": {"+2": [["Al", 2.27, 0.0, -1.75], ["Al", -2.28, 0.0, -1.75], ["Al", 0.0, -2.28, 1.77], ["Al", -0.01, 2.28, 1.77], ["Sb", 4.16, -0.01, 0.05], ["Sb", 0.02, 4.17, -0.02], ["Sb", -4.17, 0.0, 0.04], ["Sb", 0.0, -4.17, -0.02], ["As", 2.07, 2.11, -2.97], ["As", -2.07, 2.12, -2.97], ["As", 2.07, -2.12, -2.97], ["As", -2.07, -2.12, -2.98], ["As", -2.12, -2.07, 2.98], ["As", 2.12, -2.07, 3.0], ["As", 2.12, 2.07, 3.0], ["As", -2.13, 2.07, 3.0]], "+1": [["Al", 2.23, -0.06, -1.68], ["Al", -2.23, -0.06, -1.71], ["Al", 0.01, -2.26, 1.72], ["Al", 0.01, 2.75, 2.16], ["Sb", 0.01, 4.12, -0.05], ["As", 2.08, 2.05, -2.95], ["As", -2.08, 2.05, -2.95], ["Sb", -4.16, -0.05, 0.04], ["Sb", 4.18, -0.03, 0.05], ["Sb", -0.02, -4.2, -0.02], ["As", 2.07, -2.15, -2.95], ["As", -2.07, -2.17, -2.96], ["As", -2.07, -2.11, 3.0], ["As", 2.11, -2.12, 3.0], ["As", 2.17, 2.0, 3.04], ["As", -2.16, 2.03, 3.03]], "0": [["Al", 0.02, 2.34, 1.2], ["Al", 0.03, -2.36, 1.16], ["Al", -1.35, -0.1, -2.79], ["Al", 1.44, -0.11, -2.83], ["As", -2.17, 2.1, 2.25], ["As", -2.16, -2.19, 2.24], ["As", 2.19, 2.11, 2.3], ["As", 2.19, -2.18, 2.28], ["Sb", 3.73, -0.04, -0.98], ["Sb", -3.75, -0.08, -1.03], ["Al", -2.1, -0.04, 3.53], ["Sb", 0.11, 4.04, -0.8], ["Al", 2.13, -0.04, 3.58], ["Sb", 0.02, -4.11, -0.79], ["Al", -4.1, 1.94, 0.65], ["Al", 4.11, 2.01, 0.67]]}}}, "notes": {"on all the methods": ["Charges from +2 to 0 were calculated, in a supercell of 48 atoms whose images lie 11.1 Å apart. There, at one mean-value k-point, away from Γ, VASP relaxed 45 defect structures with PBEsol, and then, with r²SCAN+rVV10, the best at each charge that the defect held. A relaxation stops, often at its first step in the second functional, once it is predicted to gain under 4 meV more in the first or 8 meV in the second (16 after its first step), and that gain is counted. One that runs out of steps may have up to 50 meV left. The size correction (after Kumagai and Oba) uses a static permittivity of 11.1 to 11.2 by axis. Of the structures in PBEsol, 28 began from random distortions, at charges of +2, +1 and 0, and eleven of these came to no usable end. Where PBEsol left other forms near the best there, the lowest few were relaxed in r²SCAN+rVV10 too. Last, four in PBEsol began from the best structure of a nearby charge. That stage, with its finds carried to nearby charges, lowered the first supercell's own state by 0.07 eV at 0. Since the first supercell's size can decide between close structures, one more of them, at a charge of 0, was relaxed in r²SCAN+rVV10 in a larger one too. No clearly lower state came of that.", "No run was made at a negative charge, since the search stops where PBEsol shows no level of the defect's own for more electrons, so such a state isn't ruled out.", "Only the nearest neighbours are listed, so longer bonds may be left out.", "Every value leaves out spin–orbit coupling, which in r²SCAN+rVV10 narrows the host's gap by 0.17 eV (17%).", "The host was relaxed with its symmetry kept. On a coarser k-mesh that both codes took, VASP's gap with the supercell's PAW files differs from our DFT code's in HSE06 by +0.025 eV (+1.9%), and in DD-RSH-CAM by +0.101 eV (+7.2%). The conduction-band bottom is set by our DFT code's gap, so depths below it from VASP's cells would change by as much against VASP's own.", "DD-RSH-CAM's share of exact exchange comes from the electronic permittivity in r²SCAN, and wasn't made self-consistent. Fitted to the screening in the random-phase approximation on r²SCAN's bands, its inverse range is 1.17 Å⁻¹.", "The search can still miss a lower structure. In 91 settled defects of a random sample, twelve further random starting structures at each charge that they held lowered the least energy at some Fermi level by over 0.1 eV in 11, in r²SCAN's first supercell. The median of those falls was 0.4 eV (17% of the gap), and the largest 1.9 eV. Counting unstable charges too, 27 of 424 states fell by over 0.1 eV. This record's values include no such further random structures.", "At a charge of 0, the stage with random starts replaced the search's earlier state, for a gain of under 0.5 eV. That earlier state may not have gone on to any larger supercell or hybrid, where it could be the lower. ", "To scale any error here, 0.1 eV is 7.5% of this crystal's gap in HSE06. The tests and other runs of ours that the methods' notes cite mostly used earlier builds of the programs."], "on r²SCAN+rVV10": ["Aligned by the mean electrostatic potential, HSE06's valence-band top lies 0.25 eV below r²SCAN+rVV10's, and its conduction-band bottom 0.06 eV above r²SCAN+rVV10's, whose gap is 1.02 eV with the supercell's settings. Unless it is said below, a deep level stays put while those edges move, so its depth changes by that edge's shift.", "With r²SCAN+rVV10, VASP also relaxed the states that are stable or nearly so in a larger supercell, of 96 atoms whose images lie 14.5 Å apart, and corrected them likewise. That changed their energies by −0.01 eV at +2, 0.00 eV at +1 and +0.10 eV at 0. In that cell they and the perfect crystal were last relaxed with four k-points in place of one, which by itself changed their energies by up to 0.06 eV. The results include those changes, while the structures and the relaxation that follows a capture are the first cell's. Any other charge takes the change of the nearest one that was repeated. Counting from the valence-band top, the first cell alone gave (+2/0) at 1.10 eV.", "At a charge of +2, it has 4 Al at 2.88 Å, where Sb had 4 Al at 2.63 Å. At a charge of +1, with one unpaired electron and 33% of the atoms' spin on one Al, it has 3 Al at 2.80 to 2.84 Å, where Sb had 4 Al at 2.63 Å (of which 1 Al is now 3.50 Å away), and one Al atom has moved 0.9 Å away from the defect's site. At a charge of 0, it has 4 Al at 2.63 to 3.17 Å, where Sb had 4 Al at 2.63 Å, and lies 0.8 Å off the site, and 2 Al atoms have moved 0.8 Å off their sites.", "These energies put the crystal 37 meV per atom above its competing phases of other formulas, so it is taken as level with them, which narrows the chemical potentials' range or fixes them.", "The atoms then move, by 3.7 amu^½ Å in mass-weighted distance, and give 0.46 eV to phonons, so the emission peaks at 0.66 eV. By the forces that set off that motion, the phonons' mean energy is 22 meV, and so the Huang–Rhys factor is 21. That makes the band 0.24 eV wide at half its height in the cold, and 0.37 eV at 300 K. The two states' parabolas cross 0.23 eV up, which is the classical barrier to capture without light. Any error in HSE06's gap passes into these energies. Stiff modes rule the phonons' mean energy, so the Huang–Rhys factor is a lower bound. In our tests of an earlier version of this method in GaN, emission peaks were 0.15 to 0.9 eV too low, or 4 to 26% of its gap.", "I₂ is taken as no richer than at 1000 K and 1 bar, and all else is at 0 K.", "The charge +1 is stable by only 0.04 eV, which is within this method's error, so it may not be stable at all.", "The chemical potentials rest on energies at 0 K in r²SCAN+rVV10, by our DFT code, of the elements, the host and any competing phases, each relaxed within its symmetry and searched for lower magnetic states in small cells. Those phases were picked from lists of known and predicted crystals by earlier calculations and learned potentials' estimates, so one may have been missed. Unmeasured cells that seem to be only the host with a little of the guest weren't counted."], "on HSE06": ["Our DFT code then relaxed the perfect cell and three of the defect's structures in HSE06, on the same lattice but without dispersion forces. The perfect cell's atoms moved by up to 0.01 Å, which gained 0.01 eV, and the defect's structures were given the same moves beforehand. The valence-band top and the gap of 1.34 eV are HSE06's by our DFT code for the crystal's own cell, whose atoms were relaxed likewise, but on a k-mesh and with its symmetry kept. That widened the gap by 0.01 eV.", "At each structure's end our DFT code searched for a lower electronic state, with the net spin free. The atoms were held in that search, so it can miss a state that is lower only once they have moved. For the states that count it found none more than 0.03 eV lower.", "With r²SCAN+rVV10, VASP also relaxed the states that are stable or nearly so in a larger supercell, of 96 atoms whose images lie 14.5 Å apart, and corrected them likewise. That changed their energies by −0.01 eV at +2, 0.00 eV at +1 and +0.10 eV at 0. In that cell they and the perfect crystal were last relaxed with four k-points in place of one, which by itself changed their energies by up to 0.06 eV. HSE06 wasn't run in that cell, and its energies at those charges are given the same changes. Any other charge takes the change of the nearest one that was repeated.", "As the Fermi level rises through the gap, the defect's charge goes from +2 to 0. (+2/0) lies 1.14 eV above the valence-band top and 0.20 eV below the conduction-band bottom. It takes more than one electron at once, but there the charge +1 lies 0.01 eV higher, so near that a negative U isn't shown. No negative state was found to be stable in the gap.", "At a charge of +2, it has 4 Al at 2.88 Å, where Sb had 4 Al at 2.62 Å. At a charge of 0, it has 4 Al at 2.63 to 3.18 Å, where Sb had 4 Al at 2.62 Å, and lies 0.8 Å off the site, and 2 Al atoms have moved 0.8 Å off their sites.", "The defect's own relaxation in HSE06 gained 0.01 eV at +2, 0.01 eV at +1 and 0.01 eV at 0.", "The following capture's numbers are only for information, and aren't settled, since one of its two states isn't counted as stable. At a charge of 0 the defect can capture a hole from the valence-band top, which frees 1.13 eV. Of that relaxation, 0.02 eV is the correction for the cell's size, mostly for the ions' polarisation beyond it. The motion and its forces are only those within the cell. By the forces that set off that motion, the phonons' mean energy is 17 meV, and so the Huang–Rhys factor is 69. The two states' parabolas cross 0.00 eV up, which is the classical barrier to capture without light. Any error in HSE06's gap passes into these energies. This capture is at the level (+1/0), 1.13 eV above the valence-band top and 0.21 eV below the conduction-band bottom. That isn't among the levels above, since the state at a charge of +1 misses being stable by 0.01 eV where it comes nearest. In that state, with one unpaired electron, it has 3 Al at 2.80 to 2.84 Å, where Sb had 4 Al at 2.62 Å (of which 1 Al is now 3.53 Å away), and one Al atom has moved 0.9 Å away from the defect's site."], "on DD-RSH-CAM": ["Our DFT code then relaxed the perfect cell and three of the defect's structures in DD-RSH-CAM, on the same lattice but without dispersion forces. The perfect cell's atoms moved by up to 0.01 Å, which gained 0.00 eV, and the defect's structures were given the same moves beforehand. The valence-band top and the gap of 1.42 eV are DD-RSH-CAM's by our DFT code for the crystal's own cell, whose atoms were relaxed likewise, but on a k-mesh and with its symmetry kept. That widened the gap by 0.01 eV. DD-RSH-CAM's share of exact exchange falls from 100% at short range to 11% at long range, which is the inverse of the crystal's electronic permittivity, and is half way between at 0.4 Å.", "At each structure's end our DFT code searched for a lower electronic state, with the net spin free. The atoms were held in that search, so it can miss a state that is lower only once they have moved. For the states that count it found none more than 0.03 eV lower.", "With r²SCAN+rVV10, VASP also relaxed the states that are stable or nearly so in a larger supercell, of 96 atoms whose images lie 14.5 Å apart, and corrected them likewise. That changed their energies by −0.01 eV at +2, 0.00 eV at +1 and +0.10 eV at 0. In that cell they and the perfect crystal were last relaxed with four k-points in place of one, which by itself changed their energies by up to 0.06 eV. DD-RSH-CAM wasn't run in that cell, and its energies at those charges are given the same changes. Any other charge takes the change of the nearest one that was repeated.", "It takes more than one electron at once, but there the charge +1 lies 0.01 eV higher, so near that a negative U isn't shown. No negative state was found to be stable in the gap.", "That puts (+2/+1) 0.21 eV and (+1/0) 0.13 eV below HSE06's conduction-band bottom.", "At a charge of +2, it has 4 Al at 2.87 Å, where Sb had 4 Al at 2.62 Å. At a charge of 0, it has 4 Al at 2.63 to 3.18 Å, where Sb had 4 Al at 2.62 Å, and lies 0.8 Å off the site, and 2 Al atoms have moved 0.8 Å off their sites.", "The defect's own relaxation in DD-RSH-CAM gained 0.00 eV at +2, 0.01 eV at +1 and 0.01 eV at 0.", "The following capture's numbers are only for information, and aren't settled, since one of its two states isn't counted as stable. At a charge of 0 the defect can capture a hole from the valence-band top, which frees 1.15 eV. By the forces that set off that motion, the phonons' mean energy is 16 meV, and so the Huang–Rhys factor is 69. That makes the band 0.32 eV wide at half its height in the cold, and 0.58 eV at 300 K. The two states' parabolas cross 0.00 eV up, which is the classical barrier to capture without light. Any error in DD-RSH-CAM's gap passes into these energies. This capture is at the level (+1/0), 1.15 eV above the valence-band top and 0.28 eV below the conduction-band bottom. That isn't among the levels above, since the state at a charge of +1 misses being stable by 0.01 eV where it comes nearest. In that state, with one unpaired electron, it has 3 Al at 2.79 to 2.83 Å, where Sb had 4 Al at 2.62 Å (of which 1 Al is now 3.51 Å away), and one Al atom has moved 0.9 Å away from the defect's site."]}, "run_times": ["HSE06 single point, with a search for lower states, in our DFT code, 2 runs (48 atoms): 80 to 234 s each on 8 vCPUs (AMD EPYC, Intel Xeon).", "HSE06 relaxation, with a search for lower states, in our DFT code, 4 runs (48 atoms): 55 to 225 s each on 8 vCPUs (AMD EPYC).", "HSE06 band edges of the host in our DFT code (4 atoms): 5 s on 16 vCPUs (AMD EPYC).", "HSE06 relaxation of the host's own cell in our DFT code (4 atoms): 9 s on 8 vCPUs (AMD EPYC).", "HSE06 band edges of the host in our DFT code (4 atoms): 7 s on 8 vCPUs (AMD EPYC).", "DD-RSH-CAM single point, with a search for lower states, in our DFT code, 2 runs (48 atoms): 116 to 221 s each on 8 vCPUs (AMD EPYC).", "DD-RSH-CAM relaxation, with a search for lower states, in our DFT code, 4 runs (48 atoms): 111 to 275 s each on 8 vCPUs (AMD EPYC, Intel Xeon).", "DD-RSH-CAM band edges of the host in our DFT code (4 atoms): 6 s on 16 vCPUs (AMD EPYC).", "DD-RSH-CAM relaxation of the host's own cell in our DFT code (4 atoms): 16 s on 8 vCPUs (Intel Xeon).", "DD-RSH-CAM band edges of the host in our DFT code (4 atoms): 11 s on 8 vCPUs (AMD EPYC).", "HSE06 single point of a reference in our DFT code, 2 runs (2 to 4 atoms): 17 to 18 s each on 8 vCPUs (AMD EPYC).", "r²SCAN+rVV10 single point, with a search for lower states, in our DFT code, 4 runs (48 atoms): 30 to 50 s each on 8 vCPUs (AMD EPYC).", "r²SCAN+rVV10 single point of a reference in our DFT code, 2 runs (2 to 4 atoms): 7 to 18 s each on 8 vCPUs (Intel Xeon)."]}